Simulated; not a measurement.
{"formula": "SnGe2Te2Se", "space_group": "Cmc2_1", "property": "refractive index and optical absorption", "method": {"name": "r²SCAN+rVV10 by independent particles, moved to HSE06's gap, without excitons, local fields, phonons or spin–orbit coupling", "program": "dft", "known_error": "In our tests on 54 crystals with direct gaps over 1.2 eV, it missed the refractive index measured below the gap by 3% on average, while Abbe numbers were about a quarter too high, and absorption near the edge was often only half the measured."}, "notes": ["Local fields would lower the index and the absorption most for light polarised perpendicular to its layers. In our tests on four layered semiconductors, that index less the one within the layers was 0.2 to 0.6 too high, so a large birefringence may be half the real one, and a small one many times too small or of the wrong sign. If p, d or f levels of Te form a band edge, spin–orbit coupling mixes them, which can brighten a weak or forbidden transition, though not one that parity forbids, and can shrink the spread between polarisations.", "Coordinates of k are in the reciprocal axes of the conventional cell."], "caution": "Some of these results are doubtful; see the notes after them.", "structure": {"cell": {"a": 11.629, "b": 11.333, "c": 6.115}, "sites": [["Sn", "4a", 0, 0.1656, 0], ["Ge", "8b", 0.1623, 0.3202, 0.4842], ["Te", "8b", 0.1735, 0.3507, 0.9551], ["Se", "4a", 0, 0.1726, 0.466]], "relaxed_in": "r²SCAN+rVV10", "starting_structure": "a calculated one from the Alexandria database"}, "values": {"refractive_index_at_long_wavelengths": 3.58, "electronic_permittivity": 13.4, "refractive_index_at_589_nm": 4.64, "refractive_index_at_589_nm_by_polarisation": {"along a": 3.78, "along b": 3.35, "along c": 6.8}, "birefringence_at_long_wavelengths": 1.66, "birefringence_at_589_nm": 3.441, "abbe_number": null, "onset_of_direct_absorption_at_1_per_μm_eV": 1.45, "onset_above_band_gap_eV": 0.62, "onset_of_direct_absorption_at_10_per_μm_eV": 1.75, "direct_absorption_at_589_nm_per_μm": 44, "efficiency_of_an_ideal_solar_cell_0.5_μm_thick_by_direct_absorption_percent": 18.4}, "ground_state": {"method": "r²SCAN+rVV10", "program": "dft", "energy_above_hull_meV_per_atom": 147, "magnetic_order": "none"}, "notes_on_the_results": {"notes": ["Every transition is moved up by 0.36 eV, which makes the least direct gap 1.01 eV, as in HSE06. The band gap in HSE06 is 0.83 eV, and without phonons nothing is absorbed between the two.", "The transition across r²SCAN+rVV10's least direct gap, at a point near k = (0.8, 0, 0), is weak: its Kane energy 2|p|²/m is 0.02 eV, as a mean over polarisations (0.05 along a, 0.00 along b and 0.00 along c). The first transition at that point whose mean Kane energy is 1 eV or more lies 1.73 eV higher.", "Direct absorption that is under 1 per μm, but can still matter in a thick piece, begins at the least direct gap of 1.01 eV.", "Some polarisation reaches 1 per μm at 1.09 eV, and each has done so by 1.46 eV. But they don't all reach it at once until 1.61 eV. By axis, it is first reached at 1.09 eV along a, 1.24 eV along b and 1.45 eV along c.", "Up to 8 eV, the mean ε₂, smoothed by 0.1 eV, has peaks of 24 at 2.1 eV and 14 at 4.4 eV.", "Light of 589 nm lies above the direct gap, so the index there is the real part of a complex one, which we haven't tested and which can change fast with the wavelength. The mean index doesn't rise from 656 nm to 486, where it is 5.17 and 3.10, so it has no Abbe number.", "The mean indices, the absorption, its onsets and the efficiency are from n and k averaged over the three principal polarisations, whose permittivities are the eigenvalues of the complex tensor. The electronic permittivity is the mean of those eigenvalues in the static limit, and so needn't be the mean index squared. At 589 nm the three polarisations have indices of 3.35, 3.78 and 6.80, and coefficients 4πk/λ of 16, 12 and 104 per μm. Where the polarisations differ much, a real film or powder can be far from their mean, depending on its grains' size and orientation.", "Sunlight (AM1.5G) offers 53.0 mA/cm² above the band gap of 0.83 eV, of which a film 500 nm thick on a mirror, with no reflection at its front, absorbs 37.5 by direct transitions. With only the radiative loss of a perfect absorber with that gap, a film's efficiency would be 18.4%.", "Spin–orbit coupling, which is left out, narrows the least direct gap by 0.06 eV, and may move the onsets by as much.", "The onsets share the error of HSE06's gap. In our tests on 27 semiconductors to which it gave under 1 eV, HSE06 missed the measured gap by 0.2 eV on average.", "The remaining notes are on the crystal's structure and ground state.", "In r²SCAN+rVV10, a gap as narrow as this crystal's is often half the real one, or less."]}, "run_times": {"this_property": ["HSE06 single point with band energies (12 atoms, 54 k-points, bands at 8 k-points): 36 s on 32 vCPUs (AMD EPYC).", "r²SCAN+rVV10 single point with independent-particle optics (12 atoms, 90 k-points, 160 bands, k·p interpolation between the k-points): 2.9 min on 4 vCPUs (AMD EPYC).", "r²SCAN+rVV10 single point with independent-particle optics (12 atoms, 90 k-points, 1 k-point for the optics, 21 empty bands): 90 s on 4 vCPUs (AMD EPYC).", "Together these used 37 vCPU-minutes."]}}